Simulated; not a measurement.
{"formula": "ZnVF5", "space_group": "C2/c", "property": "effective masses", "method": {"name": "r²SCAN+U without spin–orbit coupling or phonons, as the bare bands' conductivity masses, averaged over each edge's carriers at 300 K", "program": "The DFT code and BoltzTraP2 26.3.1"}, "notes": ["A carrier's mass is the harmonic mean over directions.", "The distance to the next band is the least at one k-point, among the states within 0.1 eV of the edge.", "The moments are held in their order, which a real crystal may have lost at 300 K. Another order, even of nearly the same energy, can halve or double a heavy mass.", "Values are capped at 50 mₑ. A heavier mass is only rough, and the interpolation's noise can make it far too light.", "These masses can depend strongly on the U, and with the same U two codes differed by a quarter in one of our tests. Real carriers in such a crystal may hop as small polarons, which are left out.", "Coordinates of k are in the reciprocal axes of the conventional cell.", "The remaining notes are on the crystal's structure and ground state.", "In our tests on five chlorides and bromides, the gap in r²SCAN with a U was up to 1.5 eV too narrow. We have tested no fluoride, whose gap may be several eV too narrow.", "r²SCAN+U can choose the wrong magnetic order, or give one to a crystal that really has none."], "caution": "Some of these results are doubtful; see the notes after them.", "structure": {"cell": {"a": 8.519, "b": 6.127, "c": 7.487, "beta": 116.63}, "sites": [["Zn", "4e", 0, 0.4689, 0.25], ["V", "4a", 0, 0, 0], ["F", "4e", 0, 0.1215, 0.25], ["F", "8f", 0.0269, 0.3015, 0.9555], ["F", "8f", 0.247, 0.0417, 0.6383]], "relaxed_in": "r²SCAN+U (U = 1 eV on V)", "starting_structure": "a calculated one from the Materials Project"}, "values": {"electron_mass_mₑ": "over 50", "electron_masses_by_direction_mₑ": {"along a": "over 50", "along b": "over 50", "normal to the ab plane": "over 50"}, "electron_density_of_states_mass_mₑ": 27, "effective_density_of_conduction_states_at_300_K_per_cm3": 3.5e+21, "conduction_bottom_at": "zone-boundary point k = (0.5, 0.5, 0)", "distance_to_the_next_conduction_band_of_its_spin_eV": 1.15, "hole_mass_mₑ": "over 50", "hole_masses_by_direction_mₑ": {"along a": "over 50", "along b": "over 50", "normal to the ab plane": "over 50"}, "hole_density_of_states_mass_mₑ": 42, "effective_density_of_valence_states_at_300_K_per_cm3": 6.8e+21, "valence_top_at": "zone-boundary point k = (1, 0, −0.5)", "distance_to_the_next_valence_band_of_its_spin_eV": 0.16}, "ground_state": {"method": "r²SCAN+U", "program": "dft", "energy_above_hull_meV_per_atom": 35, "magnetic_order": "antiferromagnetic"}, "notes_on_the_results": {"notes": ["Electrons, whose edge lies at the zone-boundary point k = (0.5, 0.5, 0): 59 mₑ along a, 60 along b and 2600 normal to the ab plane, with a harmonic mean of 88. Their density-of-states mass, with all bands and valleys, is 26.9 mₑ. At the edge's own wavevector, the next band of its spin lies 1.30 eV higher. Among the states within 0.1 eV of the edge, that vertical distance falls to about 1.15 eV.", "The valence band comes within 0.02 eV of its top at the zone-boundary point k = (0.5, 0.5, 0) too.", "Holes, whose edge lies at the zone-boundary point k = (1, 0, −0.5): 150 mₑ along a, 290 along b and 940 normal to the ab plane, with a harmonic mean of 270. Their band comes within 0.02 eV of that edge at the zone-boundary point k = (0.5, 0.5, 0), where the gap counts as direct. Their density-of-states mass, with all bands and valleys, is 42.0 mₑ. At the edge's own wavevector, the next band of its spin lies 0.21 eV lower. Among the states within 0.1 eV of the edge, that vertical distance falls to about 0.16 eV.", "The gap of these bands, 1.97 eV, is well under HSE06's, 3.75, but HSE06 can overstate the gaps of such compounds, so either may be the nearer."], "on_the_method": {"known_error": "We have no test on magnets or on bands as narrow as its electrons' and holes', whose masses depend strongly on the functional and the U, and whose real carriers often hop as small polarons."}}, "run_times": {"this_property": ["r²SCAN+U single point with band energies, 4 runs (14 atoms, 245 k-points, spin-polarised): from 20 s (bands at 40 k-points) to 44 s (bands at 320 k-points) on 16 vCPUs (AMD EPYC), summing to 2.2 min.", "BoltzTraP2, band interpolation and Boltzmann transport (14 atoms, 6 bands, 162 irreducible k-points): 5 s on 4 vCPUs (AMD EPYC).", "Together these used 36 vCPU-minutes."]}}